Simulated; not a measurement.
{"material": "amorphous Al₅₁Ti₄₉ oxide", "family": "amorphous high-κ oxides", "design": {"base": "Al", "second": "Ti", "second_percent": 49, "third": null, "third_percent": 0, "fourth": null, "fourth_percent": 0, "nitrogen": 0}, "nominal_atomic_percent": {"Al": 18.58, "O": 63.57, "Ti": 17.85}, "method": "One cell of this glass, which learned potentials quenched from the melt and DFT then relaxed. One cell's values scatter about the glass's. Springs kept the hot anions from pairing. So fast a quench leaves more disorder than a real glass has, and the composition may really crystallise or unmix. VASP then calculated the cells in r²SCAN+rVV10 at one k-point, without spin. A cell counts as relaxed if no force is over 0.15 eV/Å. A learned potential proposes how the ions follow a strain or a field, and directions in which it slides are pinned. That can leave one cell's modulus a fifth too high. The moduli are Voigt's averages, an upper bound. Neighbours are counted within 1.32 times the cation's usual distance to its three nearest anions, and their means are over the cations. The mean bond length averages each kind of bond's median. The formation energy is from the elements' crystals and molecules, whose runs had their own cutoff and k-meshes, with no correction. The electrons' responses are plain r²SCAN's. The spectrum is of independent electrons on a finer mesh, with the empty bands raised by HSE06's shift. Tauc's line is fitted where α is 30,000 to 200,000 per cm, and no gap is given where it ends well below the cells' lowest transitions. The index is at 633 nm, from ε∞ in a finite field, with that spectrum's dispersion.", "check_against_measurements": {"summary": "Against measurements on dense films and bulk glasses of oxides and oxynitrides, this method's mean error, and its root-mean-square error in a change, were: density 1% low and 5% (45 cases); Young's modulus 18% low and 21% (29 cases); index 1% high and 3% (34 cases); dielectric constant κ 3% low and 37% (76 cases); Tauc gap 13% low and 23% (31 cases, and 1 with no value). Over amorphous materials of all sorts, they were 1% high and 2% for 50 bond lengths, and 1% high and 13% for 53 coordination numbers. No formation energy or thermal conductivity was compared.", "properties": {"density": {"bar": "met", "least_change_taken_as_resolved": "12%"}, "Young's modulus": {"bar": "missed, with an error in a change of 21% (23% among films), against a bar of 11% and 64% for predicting no change", "least_change_taken_as_resolved": "26%"}, "refractive index": {"bar": "missed, with an error in a change of 4.1% among films, against a bar of 3.5% and 19% for predicting no change", "least_change_taken_as_resolved": "7%"}, "dielectric constant κ": {"bar": "missed, with an error in a change of 37% (45% among films), against a bar of 15% and 90% for predicting no change", "least_change_taken_as_resolved": "57%"}, "Tauc gap": {"bar": "missed, with an error in a change of 23%, against a bar of 9% and 39% for predicting no change", "least_change_taken_as_resolved": "26%"}, "mean bond length": {"bar": "missed, with an error in a change of 2.7% among films, against a bar of 2% and 22% for predicting no change", "least_change_taken_as_resolved": "4%"}, "mean coordination number": {"bar": "missed, with an error in a change of 13% (15% among films), against a bar of 10% and 69% for predicting no change", "least_change_taken_as_resolved": "17%"}}}, "atoms_in_the_cell": {"Al": 18, "O": 61, "Ti": 17}, "density_g_per_cm3": 3.627, "youngs_modulus_gpa": 163.778, "mean_coordination": 5.2, "mean_bond_length_angstrom": 1.873, "formation_energy_ev_per_atom": -3.261, "bulk_modulus_gpa": 121.773, "shear_modulus_gpa": 64.184, "failures": [], "structure_from_the_learned_potential": {"cubic_cell_side_angstrom": 10.135, "positions_angstrom": {"Al": [[3.975, 6.814, 2.749], [6.866, 9.317, 8.738], [9.644, 5.137, 2.18], [9.504, 6.719, 6.058], [7.609, 5.333, 4.586], [2.923, 2.452, 6.191], [1.861, 3.93, 8.981], [1.719, 7.547, 3.949], [0.417, 2.159, 2.833], [0.53, 4.502, 4.893], [9.38, 9.625, 4.601], [1.23, 9.499, 6.345], [6.977, 8.418, 6.158], [8.133, 6.836, 8.963], [5.524, 3.559, 4.442], [3.929, 9.558, 5.325], [3.793, 1.31, 3.285], [4.761, 6.467, 5.408]], "O": [[8.727, 6.851, 0.616], [2.05, 1.541, 2.835], [0.319, 3.531, 8.128], [2.665, 7.868, 2.348], [2.175, 0.218, 9.768], [9.883, 0.894, 8.624], [5.383, 8.194, 5.299], [5.653, 2.699, 0.275], [6.347, 7.23, 0.009], [1.338, 3.151, 5.622], [1.515, 8.749, 7.937], [7.775, 8.456, 2.245], [7.895, 2.313, 1.496], [4.6, 3.025, 2.945], [3.019, 3.514, 7.737], [4.257, 3.638, 5.694], [0.171, 8.618, 3.393], [6.588, 7.7, 7.847], [0.731, 6.372, 2.127], [9.618, 9.866, 0.824], [4.744, 4.862, 9.313], [0.881, 8.028, 0.247], [4.708, 5.98, 7.083], [8.677, 8.566, 8.778], [4.53, 9.774, 3.624], [7.326, 3.609, 3.799], [3.602, 5.554, 1.574], [6.263, 1.812, 4.933], [4.004, 9.406, 7.111], [7.369, 0.384, 9.959], [9.09, 4.368, 0.754], [8.276, 5.888, 3.01], [9.06, 4.778, 5.626], [6.988, 10.072, 7.102], [6.766, 3.959, 6.775], [7.586, 9.442, 4.671], [5.595, 7.433, 2.659], [2.308, 8.825, 5.119], [0.396, 2.058, 1.039], [7.403, 5.154, 8.967], [0.145, 0.607, 5.634], [0.228, 3.879, 3.248], [8.64, 2.375, 6.616], [2.804, 3.15, 0.252], [5.14, 9.788, 9.471], [8.072, 2.751, 9.043], [9.22, 1.173, 3.504], [3.37, 6.505, 4.355], [0.8, 6.257, 4.951], [7.782, 6.92, 5.511], [1.66, 5.481, 9.699], [9.242, 6.087, 7.727], [3.601, 7.528, 9.413], [5.344, 2.151, 7.698], [1.982, 1.117, 7.119], [5.812, 5.361, 4.524], [9.844, 8.459, 5.996], [4.001, 0.962, 1.454], [6.42, 0.545, 2.413], [3.556, 1.216, 5.079], [6.216, 4.909, 1.434]], "Ti": [[4.86, 3.938, 7.526], [5.721, 0.919, 0.642], [5.094, 6.595, 8.835], [0.333, 1.98, 6.968], [8.954, 1.438, 0.06], [7.542, 1.88, 3.279], [4.587, 4.006, 1.188], [6.824, 1.805, 6.681], [8.502, 4.205, 7.588], [7.469, 3.889, 0.278], [2.036, 6.688, 0.772], [7.114, 6.779, 1.644], [2.277, 1.514, 0.865], [0.213, 9.267, 9.143], [3.371, 9.282, 8.717], [9.647, 8.233, 1.682], [6.242, 9.062, 3.412]]}}, "structure_relaxed_by_dft": {"cubic_cell_side_angstrom": 10.137, "positions_angstrom": {"Al": [[3.966, 6.812, 2.756], [6.856, 9.329, 8.73], [9.636, 5.127, 2.181], [9.508, 6.728, 6.054], [7.611, 5.329, 4.591], [2.927, 2.452, 6.192], [1.876, 3.929, 8.989], [1.717, 7.566, 3.965], [0.418, 2.159, 2.823], [0.54, 4.504, 4.894], [9.381, 9.631, 4.596], [1.228, 9.524, 6.35], [6.989, 8.417, 6.153], [8.108, 6.847, 8.961], [5.53, 3.549, 4.449], [3.938, 9.566, 5.325], [3.793, 1.307, 3.286], [4.77, 6.463, 5.414]], "O": [[8.704, 6.863, 0.615], [2.05, 1.537, 2.838], [0.334, 3.536, 8.146], [2.651, 7.863, 2.351], [2.175, 0.22, 9.768], [9.89, 0.888, 8.618], [5.395, 8.19, 5.291], [5.664, 2.698, 0.292], [6.334, 7.221, 0.003], [1.349, 3.167, 5.641], [1.524, 8.759, 7.936], [7.769, 8.445, 2.263], [7.911, 2.307, 1.498], [4.6, 3.027, 2.953], [3.037, 3.473, 7.758], [4.273, 3.629, 5.713], [0.169, 8.623, 3.39], [6.589, 7.7, 7.844], [0.705, 6.374, 2.1], [9.595, 9.874, 0.813], [4.749, 4.86, 9.316], [0.871, 8.041, 0.251], [4.714, 5.974, 7.089], [8.659, 8.578, 8.786], [4.527, 9.772, 3.62], [7.335, 3.599, 3.812], [3.598, 5.556, 1.58], [6.264, 1.805, 4.947], [4.029, 9.392, 7.108], [7.365, 0.413, 9.93], [9.069, 4.361, 0.763], [8.269, 5.879, 3.007], [9.069, 4.782, 5.627], [6.994, 10.068, 7.092], [6.777, 3.963, 6.762], [7.591, 9.446, 4.668], [5.584, 7.433, 2.651], [2.309, 8.84, 5.126], [0.412, 2.064, 1.029], [7.398, 5.155, 8.963], [0.126, 0.621, 5.636], [0.231, 3.878, 3.248], [8.653, 2.384, 6.621], [2.823, 3.157, 0.268], [5.14, 9.785, 9.476], [8.076, 2.76, 9.035], [9.228, 1.162, 3.484], [3.371, 6.515, 4.368], [0.794, 6.266, 4.941], [7.789, 6.921, 5.505], [1.688, 5.487, 9.695], [9.232, 6.104, 7.727], [3.587, 7.54, 9.419], [5.378, 2.158, 7.726], [1.977, 1.095, 7.1], [5.814, 5.354, 4.526], [9.847, 8.47, 5.999], [4.001, 0.961, 1.458], [6.427, 0.535, 2.406], [3.563, 1.22, 5.079], [6.21, 4.914, 1.428]], "Ti": [[4.87, 3.938, 7.535], [5.732, 0.91, 0.646], [5.077, 6.604, 8.839], [0.328, 1.984, 6.976], [8.972, 1.443, 0.046], [7.552, 1.879, 3.265], [4.566, 4.0, 1.183], [6.837, 1.8, 6.683], [8.503, 4.221, 7.594], [7.454, 3.885, 0.266], [2.025, 6.7, 0.774], [7.097, 6.756, 1.648], [2.289, 1.505, 0.868], [0.204, 9.25, 9.139], [3.364, 9.286, 8.706], [9.627, 8.238, 1.68], [6.241, 9.053, 3.412]]}}, "run_times": ["melt and quench on the learned potential PET-MAD-S 1.6, 2 runs (99 atoms): 3,748 to 7,170 s each on 4 vCPUs (AMD EPYC, Intel Xeon).", "r²SCAN+rVV10 relaxation in VASP, 6 runs (96 to 99 atoms): 324 to 1,462 s each on 16 vCPUs (AMD EPYC, Intel Xeon).", "r²SCAN response to a field in VASP, 4 runs (96 to 99 atoms): 563 to 1,235 s each on 16 vCPUs (AMD EPYC, Intel Xeon).", "r²SCAN+rVV10 force constants in VASP, 4 runs (96 to 99 atoms): 636 to 862 s each on 16 vCPUs (AMD EPYC).", "r²SCAN+rVV10 elastic constants in VASP, 6 runs (96 to 99 atoms): 848 to 2,016 s each on 16 vCPUs (AMD EPYC, Intel Xeon).", "HSE06 levels in VASP, 4 runs (96 to 99 atoms): 120 to 248 s each on 16 vCPUs (AMD EPYC, Intel Xeon).", "r²SCAN optical spectrum in VASP, 4 runs (96 to 99 atoms): 389 to 442 s each on 16 vCPUs (AMD EPYC, Intel Xeon).", "melt and quench on the learned potential PET-MAD-S 1.6 (with VASP's single points, to correct its pressure), 4 runs (96 atoms): 6,416 to 6,607 s each on 4 vCPUs (AMD EPYC)."]}